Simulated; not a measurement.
{"step": "Ti(cyclo[CCHCHCHCH])(CH3)2(Cp)* → Ti(CH3)2(Cp)* + cyclo[CCHCHCHCH]*", "abbreviations": {"Cp": "cyclopentadienyl, C5H5"}, "face": "TiSi(210)", "about": "Part of a network of reactions for the thermal atomic layer deposition of TiSi on itself. The slab was cut from the crystal at rev-vdW-DF2's lattice (a = 6.520, b = 3.632, c = 4.994 Å), and is 8.2 Å thick, with its lowest 56% of atoms held and Si outermost. In rev-vdW-DF2 it had the lowest surface energy of 38 endings of 9 low-index faces that aren't polar, each in its smallest cell, at chemical potentials midway between those of the film's equilibria with its two neighbouring solids. In rev-vdW-DF2's tests of this slab with Cl, CO and an adatom, a finer k-mesh than the energies' moved an energy of adsorption by up to 0.005 eV (0.3%), a wider cell (where the site was the same) by 0.006 eV (0.4%), and more held layers by 0.03 eV (1.6%), where the percentages are of those energies' mean size.", "method": "Plane-wave PAW DFT in our DFT code. rev-vdW-DF2 made the structures and vibrations, from starts that learned potentials proposed, and r²SCAN+rVV10, optB88-vdW and RPBE are single points on those structures. optB88-vdW is close kin to rev-vdW-DF2, so their agreement shows little, and RPBE has no dispersion, so it binds large fragments too weakly. A star marks what is adsorbed. Each fragment is alone in its cell on a clean face, where a film that grows is crowded and rough. Energies are electronic, with no zero-point energy unless they say so. The slab is Ti64Si64, with its lowest 72 atoms held, in a cell of 1.95 nm² by 27.5 Å, with a dipole correction. Its k-mesh is 2×2 shifted for structures and 2×2 shifted for energies, which are extrapolated from a Gaussian smearing of 0.2 eV. Each energy had a search for lower electronic states. rev-vdW-DF2's also tested for a magnet, and the other methods have spin only where it found one. Wavenumbers are with the slab held still, so by the reduced mass the stretch of a bond to one of its atoms is too low, by up to about half where that atom is much the lighter. Reactants and products are each at their lowest found, and apart, from runs that aren't among those timed here. Atoms count as bonded within 1.22 times the sum of their covalent radii plus 0.1 Å, and hollows of different stacking aren't told apart.", "search": "The learned potential PET-MAD began 32 scans, and refined the lowest, which it also tried at 24 other places. Another learned potential climbed from 32 copies of the lowest tops. DFT tried 3 of the lowest paths, and a lower one may exist. Moves between sites and conformers are taken to be faster than the step. One calculator jumped between all these structures, which is the likely cause of any warning on its trajectory's energy.", "known_errors": ["Against 15 barriers of small molecules on Ru, Rh, Ir and NiAl, derived from measurements (three are those of functionals that match molecular beams, one of them RPBE), the mean absolute error was 0.41 eV (46% of the mean size) in rev-vdW-DF2, 0.50 (55%) in r²SCAN+rVV10, 0.35 (39%) in optB88-vdW and 0.16 (18%) in RPBE. On average rev-vdW-DF2 put the 7 from the gas 0.56 eV (77%) too low, the 5 splittings on the surface 0.29 eV (31%) too low and the 3 recombinations 0.28 eV (22%) too high. In rev-vdW-DF2, 29 differences between them of over 0.2 eV (0.87 on average) were 58% off, and 86% had the right sign. So rev-vdW-DF2 missed our pass mark (0.2 eV and 25%, with differences under 50% off and 85% right in sign). RPBE met it. Trends between faces are barely tested. No measured case had a halogen, a precursor or a large ligand, or was on Mo or a silicide.", "In all 26 whole reactions that were checked against tabulated enthalpies (of metal halides, carbonyls and RuO₄), all four methods put the way from the gaseous precursor to the film too far uphill, by a mean 1.6 to 1.9 eV a molecule (47% to 57% of the mean size). Their spread doesn't show this error, and how it's shared among the steps is unknown.", "A random 162 steps were searched again on PET-MAD alone, about three times as hard and from another seed. In rev-vdW-DF2 its top was over 0.1 eV lower (about 14% of a typical barrier) in 24, and that much higher in 11. Only 10 of the lower ones were converged saddles that lead to the products, and those were at most 0.5 eV lower.", "As a test of the program alone, VASP made r²SCAN+rVV10 single points on the same structures for 1099 steps of smaller fragments without spin. Its barriers differed from our DFT code's by a mean 0.004 eV (0.6% of their mean size), and by at most 0.03."], "outcome": "The top is a saddle that was converged on DFT's forces, with a negative curvature along its mode. DFT relaxations from its two sides gave the structures before and after it. Those could stop at 0.05 eV/Å, so either may be a shelf and no true minimum.", "reaction_energy_eV": {"rev-vdW-DF2": -0.74, "r²SCAN+rVV10": -0.68, "optB88-vdW": -0.66, "RPBE": -0.52, "range": "0.22 eV, 34% of their mean size (0.08 eV without RPBE)", "signs": "agree"}, "in_rev-vdW-DF2": {"apart": {"Ti(cyclo[CCHCHCHCH])(CH3)2(Cp)*": "Ti to 1 Si and 1 Ti; C to 1 Ti (×5); H to 1 Ti (×2); C to 1 Si and 1 Ti", "Ti(CH3)2(Cp)*": "Ti to 2 Si and 3 Ti; C to 1 Ti (×2); H to 1 Ti (×2)", "cyclo[CCHCHCHCH]*": "C to 1 Si and 1 Ti; C to 1 Ti (×4)"}, "along_the_path": {"before": {"eV_against_the_top_on_the_structures_mesh": -0.86, "parting_Ti1–C20_Å": 2.27, "bonded": "Ti to 1 Si and 1 Ti; C to 1 Ti (×5); H to 1 Ti; C to 1 Si and 1 Ti"}, "top": {"eV_against_the_top_on_the_structures_mesh": 0.0, "parting_Ti1–C20_Å": 3.17, "bonded": "Ti to 1 Si and 2 Ti; C to 2 Ti; H to 1 Ti; C to 1 Si and 1 Ti; C to 1 Ti (×4)"}, "after": {"eV_against_the_top_on_the_structures_mesh": -1.69, "parting_Ti1–C20_Å": 5.21, "bonded": "Ti to 2 Si and 2 Ti; C to 1 Ti (×6); H to 1 Ti (×2); C to 1 Si and 1 Ti"}}, "at_the_top": {"bonds_to_the_slab_Å": {"Ti1–Si(s)": [2.69], "Ti1–Ti(s)": [2.77, 3.31], "C2–Ti(s)": [2.33, 2.61], "H5–Ti(s)": [2.08], "C20–Si(s)": [1.89], "C20–Ti(s)": [2.26], "C21–Ti(s)": [2.31], "C23–Ti(s)": [2.43], "C25–Ti(s)": [2.46], "C27–Ti(s)": [2.35]}, "own_bonds_Å": {"Ti1–C2": 2.38, "Ti1–H3": 1.98, "C2–H3": 1.15, "Ti1–C6": 2.18, "Ti1–C10": 2.38, "Ti1–C12": 2.39, "C10–C12": 1.42, "Ti1–C14": 2.4, "C12–C14": 1.42, "Ti1–C16": 2.4, "C14–C16": 1.42, "Ti1–C18": 2.38, "C10–C18": 1.42, "C16–C18": 1.42, "C20–C21": 1.44, "C21–C23": 1.43, "C23–C25": 1.42, "C20–C27": 1.43, "C25–C27": 1.42}, "bader_charge_e": -1.32, "bader_charges_e": {"Ti1": 1.47, "C2": -0.53, "C6": -0.4, "C10": -0.15, "C12": -0.15, "C14": -0.11, "C16": -0.13, "C18": -0.16, "C20": -0.8, "C21": -0.23, "C23": -0.13, "C25": -0.11, "C27": -0.15}, "work_function_eV": {"clean": 4.58, "with_it": 4.07}, "d_band_centre_of_the_bonded_atoms_when_clean_eV": 1.05, "moment_of_the_cell_μB": 0.39, "largest_move_of_a_slab_atom_Å": 0.36, "wavenumbers_cm-1": "71i 53 70 80 105 109 130 173 197 211 213 228 267 273 284 305 315 337 349 371 374 435 470 560 580 582 589 598 602 633 763 786 792 800 806 820 825 827 828 851 871 872 884 898 994 1002 1003 1023 1042 1050 1056 1114 1124 1126 1159 1243 1247 1292 1321 1336 1356 1361 1379 1381 1393 1398 1421 1425 1467 2473 2598 2878 2905 2953 2986 3012 3116 3120 3129 3132 3135 3143 3146 3158"}}, "notes": ["Whatever has over nine atoms other than H is in a wider cell than the rest. Each energy is taken against its own cell's clean slab."], "doubts": ["Some of these results are doubtful; see the notes after them."], "notes_on_the_results": {"doubts": ["Ti(cyclo[CCHCHCHCH])(CH3)2(Cp)* has a ring that lies on the slab, and holds its Ti by only one carbon, so it's well on the way to splitting."]}, "run_times": ["a search for a fragment's poses with the learned potential PET-MAD (156 atoms): 2,544 s on 16 vCPUs (Intel Xeon).", "a search for a step's saddles with the learned potential PET-MAD (156 atoms): 5,117 s on 16 vCPUs (Intel Xeon).", "rev-vdW-DF2 search for a saddle and its ends in our DFT code, with the learned potential PET-MAD choosing the steps, 2 runs (156 atoms): 3,410 to 11,442 s each on 16 vCPUs (AMD EPYC, Intel Xeon).", "rev-vdW-DF2 relaxation of a slab in our DFT code (128 atoms): 98 s on 16 vCPUs (AMD EPYC).", "rev-vdW-DF2 single point on a slab in our DFT code, with a search for lower electronic states, 3 runs (128 to 156 atoms): 168 to 699 s each on 16 vCPUs (AMD EPYC, Intel Xeon).", "r²SCAN+rVV10 single point on a slab in our DFT code, with a search for lower electronic states, 2 runs (128 to 156 atoms): 363 to 1,016 s each on 16 vCPUs (Intel Xeon).", "optB88-vdW single point on a slab in our DFT code, with a search for lower electronic states, 2 runs (128 to 156 atoms): 154 to 757 s each on 16 vCPUs (Intel Xeon).", "RPBE single point on a slab in our DFT code, with a search for lower electronic states, 2 runs (128 to 156 atoms): 49 to 380 s each on 16 vCPUs (AMD EPYC, Intel Xeon).", "searches for saddles and their ends with a learned potential, and not DFT (156 atoms): 48 s on one shared H100.", "rev-vdW-DF2 force constants of an adsorbate by finite differences in our DFT code, 5 runs (156 atoms): 1,204 to 4,141 s each on 16 vCPUs (AMD EPYC, Intel Xeon)."]}